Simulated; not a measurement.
{"formula": "Sc6NiSn2", "space_group": "P-62m", "property": "magnetic ground state among collinear orders", "method": {"name": "r²SCAN", "program": "dft", "known_error": "On metals with no moment on V to Ni or in an f shell in our tests, it told rightly whether a magnet has a net moment or is an antiferromagnet in 4 of 7, gave moments to 7 of 18 that have no magnetic order, and made weak magnets' moments several times too large. Its competing phases and elements may have used any of our builds. Put on one zero, their energies agreed within 0.13 meV per atom in nine of ten, but about one magnetic run in fifty ended in another state."}, "notes": ["The moments are spins alone, and a site's is that within a sphere whose radius is about 0.4 of its atom's shortest bond.", "A label such as Sc1 counts that element's sites, in the structure's order.", "The values with spin–orbit coupling rest on a further run, with no atom moved and the spins started along c. All the others leave it out.", "The polarisation is averaged over about 0.1 eV.", "Moments that are too large can reverse the polarisation's sign, as they do in iron.", "In our tests r²SCAN made most magnetic metals' net moments too large, a few by over half. A weak moment can be several times too large, and even a large one may not be real."], "caution": "Some of these results are doubtful; see the notes after them.", "values": {"magnetic_order": "ferromagnetic", "kind_of_order_is_decided_in_this_method": true, "net_moment_μB_per_formula_unit": 3.85, "magnetisation_T": 0.23, "site_moments_μB": {"Sc1": 0.42, "Sc2": 0.24, "Ni": 0.14, "Sn": -0.06}, "spin_polarisation_at_fermi_level_percent": 42, "with_spin_orbit": {"sizes_of_spin_moments_μB": {"Sc": {"from": 0.24, "to": 0.42}}, "net_spin_moment_μB_per_formula_unit": 3.9}, "without_it_on_the_same_k_points": {"sizes_of_spin_moments_μB": {"Sc": {"from": 0.24, "to": 0.42}}, "net_spin_moment_μB_per_formula_unit": 3.9}, "list_of_orders": [{"order": "parallel spins", "energy_meV_per_magnetic_atom": 0}, {"order": "spins opposed in none of the Sc2–Sc2 pairs at 3.30 Å and 2/3 at 5.41 Å (0.2 μB on only 2/3 of the Sc)", "energy_meV_per_magnetic_atom": 15.7}, {"order": "spins opposed in all of the Sc2–Sc2 pairs at 3.30 Å and none at 5.41 Å (0.2 to 0.4 μB on only 2/3 of the Sc)", "energy_meV_per_magnetic_atom": 16.4}, {"order": "no moments", "energy_meV_per_magnetic_atom": 42}]}, "structure": {"cell": {"a": 7.977, "c": 3.597}, "sites": [["Sc", "3f", 0.3949, 0, 0], ["Sc", "3g", 0.7622, 0, 0.5], ["Ni", "1a", 0, 0, 0], ["Sn", "2d", "1/3", "2/3", 0.5]], "relaxed_in": "r²SCAN", "starting_structure": "a calculated one from the Alexandria database"}, "ground_state": {"method": "r²SCAN", "program": "dft", "energy_above_hull_meV_per_atom": 15}, "notes_on_the_results": {"notes": ["By their coarse meshes of k-points, the list's energies can be several meV off.", "This is the lowest state found from 11 collinear starts. The list's distances and energies, per Sc, are from rougher runs with fewer k-points, on the structure relaxed from parallel spins. With the two compared states relaxed and with the full k-points, the best other state lies 17.0 meV per Sc higher."]}}